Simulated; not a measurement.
{"formula": "Sr2Sn(Se4)(OH)6·6H2O", "space_group": "P-1", "property": "relaxed structure and formation energy", "method": {"name": "r²SCAN+rVV10", "program": "dft", "known_error": "On layered crystals in our tests, it missed measured formation enthalpies by 0.08 eV per atom and volumes by 1.9% on average. Its competing phases and elements may have used any of our builds. Put on one zero, their energies agreed within 0.13 meV per atom in nine of ten, but about one magnetic run in fifty ended in another state."}, "notes": ["A learned potential took the relaxation's first steps, and DFT finished it. No distortion of lower symmetry was looked for, except any that an order of spins or orbitals brings, so the crystal may be unstable against one.", "The values with spin–orbit coupling rest on a further run, with no atom moved. All the others leave it out.", "The hull is built from a list of measured and predicted phases of these elements, in the same method. Most of those were relaxed by a learned potential and then loosely by DFT, which in a few left the potential's cell as it was.", "The formation energy leaves out zero-point energy, which matters with so much hydrogen.", "A label such as O1 counts that element's sites, in the structure's order.", "Our list of phases has no other structure of this formula, so none was compared."], "caution": "Some of these results are doubtful; see the notes after them.", "structure": {"cell": {"a": 5.903, "b": 8.368, "c": 9.376, "alpha": 96.87, "beta": 104.98, "gamma": 110.17}, "sites": [["Sr", "2i", 0.3358, 0.7035, 0.9626], ["Sn", "1a", 0, 0, 0], ["O", "2i", 0.1266, 0.8437, 0.1278], ["O", "2i", 0.1446, 0.6363, 0.665], ["O", "2i", 0.1592, 0.4954, 0.1374], ["O", "2i", 0.2583, 0.9888, 0.8928], ["O", "2i", 0.2895, 0.2256, 0.142], ["O", "2i", 0.3052, 0.3822, 0.8575], ["H", "2i", 0.0126, 0.3559, 0.3925], ["H", "2i", 0.1337, 0.2997, 0.8531], ["H", "2i", 0.2176, 0.9053, 0.2329], ["H", "2i", 0.2049, 0.9813, 0.7845], ["H", "2i", 0.2235, 0.3997, 0.1384], ["H", "2i", 0.2377, 0.5644, 0.2417], ["H", "2i", 0.2529, 0.6586, 0.6009], ["H", "2i", 0.3159, 0.2311, 0.2501], ["H", "2i", 0.3081, 0.3681, 0.7531], ["Se", "2i", 0.215, 0.0087, 0.5155], ["Se", "2i", 0.4105, 0.3062, 0.5212]], "relaxed_in": "r²SCAN+rVV10", "before_relaxation": {"source": "a calculated one from the Materials Project", "space_group": "P-1", "cell": {"a": 5.928, "b": 8.438, "c": 9.375, "alpha": 96.96, "beta": 104.17, "gamma": 110.19}, "sites": [["Sr", "2i", 0.3362, 0.7031, 0.9619], ["Sn", "1a", 0, 0, 0], ["O", "2i", 0.1225, 0.8442, 0.1281], ["O", "2i", 0.1524, 0.6434, 0.6643], ["O", "2i", 0.158, 0.494, 0.1382], ["O", "2i", 0.2615, 0.9904, 0.8941], ["O", "2i", 0.284, 0.225, 0.1421], ["O", "2i", 0.3064, 0.3827, 0.8586], ["H", "2i", 0.0043, 0.3509, 0.3937], ["H", "2i", 0.1365, 0.2999, 0.8552], ["H", "2i", 0.2091, 0.9046, 0.2333], ["H", "2i", 0.2125, 0.9834, 0.7859], ["H", "2i", 0.2199, 0.3977, 0.138], ["H", "2i", 0.2338, 0.5615, 0.2422], ["H", "2i", 0.2609, 0.6607, 0.5994], ["H", "2i", 0.3093, 0.2302, 0.25], ["H", "2i", 0.3134, 0.3682, 0.7547], ["Se", "2i", 0.2157, 0.0126, 0.5171], ["Se", "2i", 0.4027, 0.3081, 0.5229]]}}, "values": {"formation_energy_eV_per_atom": -1.282, "energy_above_hull_meV_per_atom": 0, "cohesive_energy_eV_per_atom": 3.83, "band_gap_eV": 0.81, "gap_is_direct": false, "least_direct_gap_eV": 0.91, "density_g_per_cm3": 3.33, "volume_Å3_per_atom": 11.04, "magnetic_order": "none", "formation_energy_with_spin_orbit_eV_per_atom": -1.281, "band_gap_with_spin_orbit_eV": 0.8, "least_direct_gap_with_spin_orbit_eV": 0.91, "dimensions_of_bonding": 2, "is_polar": false, "nearest_neighbours_Å": {"O–H": 0.97, "Sn–O": 2.05, "Se–Se": 2.34, "Sr–O": 2.56}, "neighbours": {"Sr": "9 O at 2.56 to 2.73 Å", "Sn": "6 O (2 at 2.05, 2 at 2.06 and 2 at 2.07 Å) [SnO₆ octahedron, angles 85 to 95°]", "O1 and O5": "1 H at 0.97 to 0.98 Å, 1 Sn at 2.06 to 2.07 Å and 1 Sr at 2.56 to 2.62 Å", "O2": "2 H at 0.97 Å (105° apart) and 1 Sr at 2.63 Å", "O3 and O6": "2 H at 0.97 to 1.00 Å (104 to 106° apart) and 2 Sr at 2.65 to 2.71 Å (Sr–O–Sr 113 to 117°)", "O4": "1 H at 0.97 Å, 1 Sn at 2.05 Å and 2 Sr at 2.70 and 2.73 Å", "H1, H3 and H4": "1 O at 0.97 Å, facing 1 Se at 2.54 to 2.69 Å (O–H···Se 150 to 174°)", "H2 and H5": "1 O at 1.00 Å, facing 1 O at 1.63 to 1.66 Å (O–H···O 171 to 172°)", "H6, H7, H8 and H9": "1 O at 0.97 to 0.98 Å, facing 1 Se at 2.41 to 2.49 Å (O–H···Se 153 to 169°)", "Se1": "2 Se at 2.34 and 2.43 Å (99° apart)", "Se2": "1 Se at 2.34 Å"}, "shortest_distances_of_other_pairs_Å": {"Sr–Sn": 3.71}, "lowest_mixture_of_other_formulas": [{"formula": "Sr(OH)2·8H2O", "space_group": "P4/ncc", "share_of_atoms": 0.588, "formation_energy_eV_per_atom": -1.251, "structure_is_from": "the Materials Project"}, {"formula": "SrSn(OH)6", "space_group": "P2_1/c", "share_of_atoms": 0.284, "formation_energy_eV_per_atom": -1.635, "structure_is_from": "the Materials Project"}, {"formula": "Se", "share_of_atoms": 0.074}, {"formula": "Sr2SnSe5", "space_group": "P2_12_12", "share_of_atoms": 0.054, "formation_energy_eV_per_atom": -1.394, "structure_is_from": "the Materials Project"}], "energy_above_that_mixture_meV_per_atom": -6}, "notes_on_the_results": {"notes": ["Through its 9 O, Sr shares edges with 3 Sr and 2 Sn. Through its 6 O, Sn shares edges with 4 Sr. That count leaves out Se.", "The strongest bonds, judged by their lengths, form layers and separate Se₄ groups, and the shortest contact between those is H–Se at 2.41 Å. Between atoms other than H it is Se–Se at 3.16 Å.", "The formation energy is relative to fcc Sr (ferromagnetic in r²SCAN+rVV10, unlike the real metal; the moments lower that metal by about 8 meV per Sr atom), grey Sn, O₂ molecules, H₂ molecules and trigonal Se.", "The relaxed crystal is itself among the listed phases, one from the Materials Project, and the Materials Project or the COD lists a sample in its space group.", "No moments survive from a start with parallel spins.", "The band gap is indirect, from Γ to the zone-boundary point k = (0.5, −0.5, 0). The least direct gap lies at the zone-boundary point k = (0.5, −0.5, 0). Here k is in the reciprocal axes of the conventional cell.", "At its size, the gap in r²SCAN+rVV10 is typically 20 to 40% too narrow, by our tests, and can be under half the real one."]}, "run_times": {"relaxation_and_ground_state": ["The learned potential PET-MAD, first guess at the structure, which DFT may not use (37 atoms): 14 s on 4 vCPUs (Intel Xeon).", "r²SCAN+rVV10 single point, 2 runs (37 atoms): 10 s (40 k-points) and 12 s (24 k-points, spin-polarised) on 16 vCPUs (AMD EPYC).", "r²SCAN+rVV10 relaxation, 2 runs (37 atoms): 20 s (112 k-points, 2 steps) and 38 s (60 k-points, 10 steps) on 16 vCPUs (AMD EPYC).", "r²SCAN+rVV10 single point with band energies, 3 runs (37 atoms, 72 k-points): from 14 s (bands at 30 k-points) to 27 s (bands at 215 k-points) on 16 vCPUs (AMD EPYC), summing to 56 s.", "r²SCAN+rVV10+SOC single point with band energies (37 atoms, 40 k-points, bands at 14 k-points): 37 s on 16 vCPUs (AMD EPYC).", "Together these used 47 vCPU-minutes."]}}